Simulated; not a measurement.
{"formula": "Cu3VTe4", "space_group": "P-43m", "property": "point defect", "of": {"defect": "V on Cu's site"}, "method": {"name": "HSE06 supercell at one k-point, with the atoms held where r²SCAN+rVV10 left them after a search in PBEsol, and corrected for its size", "program": "VASP 6.6.1, with our DFT code for the band gap and the permittivities, and pydefect 0.10.1 for the correction", "known_error": "This sort of defect wasn't checked systematically, but donors' levels deeper than 0.1 eV were 0.3 eV from measured ones on average, and anion vacancies' 0.5 eV."}, "notes": ["Charges from +4 to −2 were calculated, in a supercell of 48 atoms whose images lie 10.1 Å apart. There, at one mean-value k-point, away from Γ, VASP relaxed 38 defect structures with PBEsol, and then, with r²SCAN+rVV10, the best at each charge that the defect held. A relaxation stops, often at its first step in the second functional, once it is predicted to gain under 4 meV more in the first or 8 meV in the second, and that gain is counted. One that runs out of steps may have up to 50 meV left. The size correction (after Kumagai and Oba) uses a static permittivity of 11.4.", "Only the nearest neighbours are listed, so longer bonds may be left out.", "The remaining notes are on the crystal's structure and ground state.", "r²SCAN+rVV10 puts Cu's and Ag's filled d levels too high, so such a compound's gap is typically 0.6 to 1.1 eV too narrow, and can close."], "caution": "Some of these results are doubtful; see the notes after them.", "values": {"host_band_gap_eV": 1.1, "stable_charges": null, "transition_levels": [{"charges": "+1/0", "above_valence_band_eV": null, "below_conduction_band_eV": null}, {"charges": "0/-1", "above_valence_band_eV": null, "below_conduction_band_eV": null}, {"charges": "-1/-2", "above_valence_band_eV": null, "below_conduction_band_eV": null}]}, "structure": {"cell": {"a": 5.846}, "sites": [["Cu", "3c", 0, 0.5, 0.5], ["V", "1b", 0.5, 0.5, 0.5], ["Te", "4e", 0.2467, 0.2467, 0.2467]], "relaxed_in": "r²SCAN+rVV10", "starting_structure": "a calculated one from the Materials Project"}, "ground_state": {"method": "r²SCAN+rVV10", "program": "our DFT code", "energy_above_hull_meV_per_atom": 0, "magnetic_order": "none"}, "notes_on_the_results": {"notes": ["VASP then ran HSE06 on five of the defect's structures and on the perfect cell, with the atoms held. Those are the states that were stable in r²SCAN or might become so, with any other spin that lay lowest in PBEsol but that neither of the two could hold, and the hybrid hasn't tested any other charge. The valence-band top is the perfect cell's highest level, moved by r²SCAN's step from its k-point to the true top, and the gap of 1.1 eV is HSE06's by our DFT code. These values leave out spin–orbit coupling, which narrows the ground state's gap by 0.09 eV.", "As the Fermi level rises through the gap, the defect's charge seems to go from +1 to 0, then −1, then −2. (+1/0) isn't settled, and came out 0.17 eV above the valence-band top and 0.93 eV below the conduction-band bottom. (0/−1) isn't settled, and came out 0.56 eV above the valence-band top and 0.54 eV below the conduction-band bottom. (−1/−2) isn't settled, and came out 0.59 eV above the valence-band top and 0.51 eV below the conduction-band bottom.", "Counting from the valence-band top, the study from r²SCAN+rVV10's energies, in the same gap, has (+1/0) at 0.43 eV; (0/−1) at 0.80 eV; (−1/−2) at 1.05 eV.", "At a charge of +1, with three unpaired electrons and 50% of the atoms' spin on three V, it has 4 Te at 2.62 Å and 2 V at 3.04 Å, where Cu had 4 Te at 2.54 Å and 2 V at 2.92 Å. At a charge of 0, with four unpaired electrons and 51% of the atoms' spin on three V, it has 4 Te at 2.63 Å and 2 V at 3.04 Å, where Cu had 4 Te at 2.54 Å and 2 V at 2.92 Å. At a charge of −1, with three unpaired electrons and 77% of the atoms' spin on three V, it has 4 Te at 2.64 Å and 2 V at 2.81 to 3.09 Å, where Cu had 4 Te at 2.54 Å and 2 V at 2.92 Å. At a charge of −2, with two unpaired electrons and 79% of the atoms' spin on five V, it has 4 Te at 2.62 to 2.65 Å and 2 V at 2.94 Å, where Cu had 4 Te at 2.54 Å and 2 V at 2.92 Å.", "In HSE06 some of the charge is in a band at a charge of +2, so that state is left out.", "Where V has a partly filled d or f shell, its levels are less sure, since its structures and spins come from semilocal functionals, and a hybrid too can misplace such a shell. At a charge of +1, 0, −1 and −2 the host's own atoms have taken moments in the hybrid, which the runs without spin lack. That can make it far too stable, so these levels and energies can't be trusted.", "In r²SCAN another spin lay about as low at a charge of −1. The hybrid may not have been run with that spin, so such a charge may be more stable than it seems here."]}, "run_times": {"this_property": ["Our DFT code, r²SCAN single point, 2 runs (8 atoms): 5 s (54 k-points) and 9 s (256 k-points) on 4 vCPUs (Intel Xeon).", "Our DFT code, r²SCAN single point with band energies (8 atoms, 108 k-points, bands at 51 k-points): 8 s on 16 vCPUs (Intel Xeon).", "Our DFT code, r²SCAN single point with band energies, 2 runs (8 atoms): 7 s (108 k-points, bands at 44 k-points) and 7 s (5×5×5 k-mesh, bands at 4 k-points) on 4 vCPUs.", "Our DFT code, HSE06 single point with band energies (8 atoms, 5×5×5 k-mesh, bands at 4 k-points): 96 s on 16 vCPUs (AMD EPYC).", "Our DFT code, HSE06 single point (8 atoms, 5×5×5 k-mesh): 23 s on 16 vCPUs (AMD EPYC).", "Our DFT code, r²SCAN DFPT Γ-point phonons, permittivity and Born charges with their ground state (8 atoms, 108 k-points, further k-points of its own for the field's response): 1.8 min on 4 vCPUs (Intel Xeon 6975P-C).", "pydefect, finite-size charge corrections, 46 runs: 2 to 3 s each on 4 vCPUs, summing to 1.7 min.", "Its runs, timed or not, include those on the perfect crystal, and the semilocal search for the defect's structures."]}}